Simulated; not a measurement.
{"formula": "ThP7", "space_group": "P2_12_12_1", "property": "orbital make-up of the electronic states", "method": {"name": "r²SCAN, with Löwdin's projections of the states", "program": "our DFT code", "known_error": "In our tests on 61 crystals, our DFT code and VASP agreed within 0.05 eV on a centre and 1 point on a share nine times in ten, but another choice of orbitals often changes a share by 10 to 60% of itself, and typically moves a centre by 0.1 eV, or by 0.3 for an early metal's d and 0.7 for a metal's p."}, "notes": ["Our DFT code projects the states on free atoms' orbitals, made orthogonal by Löwdin's method, and our own script averages over energy, so counts and shares are approximate.", "A shell's centre is the mean energy of the middle 80% of its filled states, over all its element's atoms, and its marks are the means around their 10% and 90% points. Its count includes its share of the bonds, so a formally empty shell has one too.", "Energies are from the Fermi level, and states are counted down to −12 eV, or −17 for Th 6d and P 3p. A shell may have gaps between its marks, so its centre is a mean and needn't be a level. Weight in a distant band can pull a mark far out, and the centre too.", "Densities of states are of both spins, and are converged to about 5%, except beside narrow peaks and in dips. Those at the Fermi level are averaged over about 0.1 eV, so beside a steep edge they take in its tail.", "The rest of the states lies in shells that aren't named, such as most elements' outer s, or in no orbital, as between the atoms. Most metals' empty p shells aren't projected on, so their neighbours' counts and shares take in part of that weight.", "The d shell of Th is wide enough to take in part of the neighbours' states, so its weight in the filled states and at the Fermi level can be too high.", "The f shell of Th is empty in the free atom, so its count is mixed in from other states, and its weight in the filled states and at the Fermi level depends much on the projection.", "These states are calculated without spin–orbit coupling, which would split Th 5f and Th 6d."], "values": {"filled_shells": {"Th 6d": {"electrons_per_atom": 2.6, "centre_eV": -4.37, "lower_mark_eV": -11.1, "upper_mark_eV": -1.7}, "Th 5f": {"electrons_per_atom": 0.6, "centre_eV": -2.5, "lower_mark_eV": -5.8, "upper_mark_eV": -0.8}, "P 3p": {"electrons_per_atom": 3.4, "centre_eV": -4.74, "lower_mark_eV": -10.5, "upper_mark_eV": -1.8}}, "states_at_the_fermi_level_per_eV_per_atom": 0.11, "mean_states_per_eV_per_atom_in_ranges_from_the_fermi_level": {"−1.5 to 0 eV": 0.15, "−0.3 to 0 eV": 0.11, "0 to 0.3 eV": 0.17, "0 to 1.5 eV": 0.6}, "shares_at_the_fermi_level_percent": {"P 3p": 64, "Th 5f": 11, "Th 6d": 8, "the rest": 16}, "states_at_the_fermi_level_per_eV_per_atom_of_its_element": {"Th 6d": 0.076, "Th 5f": 0.1, "P 3p": 0.084}}, "structure": {"cell": {"a": 5.678, "b": 10.26, "c": 10.45}, "sites": [["Th", "4a", 0.1367, 0.0124, 0.3305], ["P", "4a", 0.0107, 0.7573, 0.4995], ["P", "4a", 0.0482, 0.766, 0.7135], ["P", "4a", 0.0545, 0.0516, 0.0505], ["P", "4a", 0.1371, 0.5588, 0.7414], ["P", "4a", 0.1812, 0.7472, 0.2042], ["P", "4a", 0.2089, 0.5514, 0.9488], ["P", "4a", 0.2317, 0.2421, 0.5006]], "relaxed_in": "r²SCAN", "starting_structure": "a calculated one from the Materials Project"}, "ground_state": {"method": "r²SCAN", "program": "our DFT code", "energy_above_hull_meV_per_atom": 29, "magnetic_order": "none"}, "notes_on_the_results": {"notes": ["Within 1.5 eV of the Fermi level the density of states, per eV and atom and averaged over about 0.1 eV, is highest (1.12) at the upper end of that range. Within 1.5 eV of the Fermi level it is lowest (0.085) at −0.45 eV."]}, "run_times": {"this_property": ["Our DFT code, r²SCAN single point with density of states (32 atoms, 96 k-points, 588-point k-mesh for the density of states): 3.6 min on 16 vCPUs (AMD EPYC)."]}}